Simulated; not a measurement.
{"formula": "Ba2Sr5Au4", "space_group": "C2/m", "property": "orbital make-up of the electronic states", "method": {"name": "r²SCAN, with Löwdin's projections of the states", "program": "our DFT code", "known_error": "In our tests on 61 crystals, our DFT code and VASP agreed within 0.05 eV on a centre and 1 point on a share nine times in ten, but another choice of orbitals often changes a share by 10 to 60% of itself, and typically moves a centre by 0.1 eV, or by 0.3 for an early metal's d and 0.7 for a metal's p."}, "notes": ["Our DFT code projects the states on free atoms' orbitals, made orthogonal by Löwdin's method, and our own script averages over energy, so counts and shares are approximate.", "A shell's centre is the mean energy of the middle 80% of its filled states, over all its element's atoms, and its marks are the means around their 10% and 90% points. Its count includes its share of the bonds, so a formally empty shell has one too.", "Energies are from the Fermi level, and states are counted down to −12 eV, or −17 for Ba 5p. A shell may have gaps between its marks, so its centre is a mean and needn't be a level. Weight in a distant band can pull a mark far out, and the centre too.", "Densities of states are of both spins, and are converged to about 5%, except beside narrow peaks and in dips. Those at the Fermi level are averaged over about 0.1 eV, so beside a steep edge they take in its tail.", "The rest of the states lies in shells that aren't named, such as most elements' outer s, or in no orbital, as between the atoms. Most metals' empty p shells aren't projected on, so their neighbours' counts and shares take in part of that weight.", "The empty d shells of Ba and Sr are projected on for the shares, and not for the counts.", "The d shells of Ba and Sr are wide enough to take in part of the neighbours' states, so their weight at the Fermi level can be too high.", "These states are calculated without spin–orbit coupling, which would split Au 5d and Ba 5p."], "values": {"filled_shells": {"Ba 5p": {"electrons_per_atom": 6.0, "centre_eV": -14.47, "lower_mark_eV": -14.7, "upper_mark_eV": -14.3}, "Au 5d": {"electrons_per_atom": 9.9, "centre_eV": -4.68, "lower_mark_eV": -4.8, "upper_mark_eV": -4.5}}, "states_at_the_fermi_level_per_eV_per_atom": 0.55, "mean_states_per_eV_per_atom_in_ranges_from_the_fermi_level": {"−1.5 to 0 eV": 0.55, "−0.3 to 0 eV": 0.6, "0 to 0.3 eV": 0.81, "0 to 1.5 eV": 1.03}, "shares_at_the_fermi_level_percent": {"Sr 4d": 40, "Ba 5d": 29, "Au 5d": 2, "the rest": 30}, "states_at_the_fermi_level_per_eV_per_atom_of_its_element": {"Ba 5d": 0.87, "Sr 4d": 0.48, "Au 5d": 0.024}}, "structure": {"cell": {"a": 19.779, "b": 4.487, "c": 11.01, "beta": 123.69}, "sites": [["Ba", "4i", 0.0448, 0, 0.3846], ["Sr", "2a", 0, 0, 0], ["Sr", "4i", 0.2521, 0, 0.3333], ["Sr", "4i", 0.344, 0, 0.048], ["Au", "4i", 0.1599, 0, 0.7514], ["Au", "4i", 0.3877, 0, 0.7495]], "relaxed_in": "r²SCAN", "starting_structure": "a calculated one from the Alexandria database"}, "ground_state": {"method": "r²SCAN", "program": "our DFT code", "energy_above_hull_meV_per_atom": 29, "magnetic_order": "none"}, "notes_on_the_results": {"notes": ["Within 1.5 eV of the Fermi level the density of states, per eV and atom and averaged over about 0.1 eV, is highest (1.24) at +0.35 eV. Within 1.5 eV of the Fermi level it is lowest (0.31) at −0.65 eV."]}, "run_times": {"this_property": ["Our DFT code, r²SCAN single point with density of states, 2 runs (11 atoms, 9×9×9 k-mesh, 16×16×16 k-mesh for the density of states): 4.0 to 4.5 min each on 16 vCPUs (AMD EPYC).", "Of these, the runs added for the analysis of the shells (methods run: r²SCAN) used 65 vCPU-minutes.", "Of these, the runs added for the analysis of the Fermi level (methods run: r²SCAN) used 71 vCPU-minutes.", "A calculation may also rest on runs that weren't added for it."]}}